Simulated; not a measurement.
{"formula": "Ba2Ca3Pt2", "space_group": "C2/m", "property": "Bader charges", "method": {"name": "r²SCAN, with Bader's analysis of the density", "program": "our DFT code", "known_error": "In our tests on over 100 crystals, our DFT code's and VASP's mean charges of an element differed by 0.01 e in the median, and by about 0.3 e at most, in perchlorates, where our DFT code's match a calculation with all the electrons."}, "notes": ["Sites are numbered by element in the order of the structure's list, and are given only where an element's atoms differ by 0.05 e or more.", "A Bader charge is not an oxidation state: in a salt it's usually smaller, and in an alloy it also counts how the atoms share the space.", "Our own script averages the atoms' charges, and gives any maximum of the density on a bond between two like atoms of a non-metal or metalloid to those atoms.", "Electrons between the atoms, as in an electride, count as an atom's unless the density has a maximum there.", "The values leave out spin–orbit coupling."], "values": {"mean_charges_e": {"Ba": 0.88, "Ca": 0.98, "Pt": -2.34}, "charges_of_unlike_sites_e": {"Ca1": 1.07, "Ca2": 0.93}, "mean_basin_volumes_Å3": {"Ba": 36.2, "Ca": 23.7, "Pt": 47.8}}, "structure": {"cell": {"a": 13.355, "b": 4.213, "c": 9.604, "beta": 117.64}, "sites": [["Ba", "4i", 0.3335, 0, 0.2105], ["Ca", "2a", 0, 0, 0], ["Ca", "4i", 0.133, 0, 0.4233], ["Pt", "4i", 0.3331, 0, 0.7615]], "relaxed_in": "r²SCAN", "starting_structure": "a calculated one from the Alexandria database"}, "ground_state": {"method": "r²SCAN", "program": "our DFT code", "energy_above_hull_meV_per_atom": 74, "magnetic_order": "none"}, "run_times": {"this_property": ["Our DFT code, r²SCAN single point with Bader charges (7 atoms, 400 k-points): 15 s on 16 vCPUs (AMD EPYC)."]}}